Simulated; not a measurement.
{"formula": "Tl2Y2US6", "space_group": "C2/m", "property": "magnetic ground state among collinear orders", "method": {"name": "r²SCAN+rVV10", "program": "dft", "known_error": "On compounds of Ce, Yb and the actinides in our tests, it told rightly whether a magnet has a net moment or is an antiferromagnet in 29 of 41, and gave moments to 30 of 43 that have no magnetic order. Its competing phases and elements may have used any of our builds. Put on one zero, their energies agreed within 0.13 meV per atom in nine of ten, but about one magnetic run in fifty ended in another state."}, "notes": ["The moments are spins alone, and a site's is that within a sphere whose radius is about 0.4 of its atom's shortest bond.", "The values with spin–orbit coupling rest on a further run, with no atom moved and the spins started along c. All the others leave it out. A small change in an actinide's spin doesn't show that the coupling matters little.", "A partly filled 5f shell has several states in r²SCAN, and a calculation can end in one that is up to 0.1 eV per atom above the lowest, with another gap and another ranking of the magnetic orders.", "The moments on uranium are the spins alone, without the orbital moment, which opposes the spin and is usually as large or larger. The real moments on uranium, and their order, may be quite different, or they may vanish.", "r²SCAN puts the filled 5f levels of uranium too high and the empty ones too low, so the real gap may be much wider than r²SCAN's.", "With spin–orbit coupling a gap in r²SCAN+rVV10 is usually too narrow, so it needn't be nearer the real one than the gap without."], "caution": "Some of these results are doubtful; see the notes after them.", "structure": {"cell": {"a": 6.91, "b": 12.022, "c": 7.803, "beta": 107.48}, "sites": [["Tl", "4g", 0, 0.1681, 0], ["Y", "4h", 0, 0.3331, 0.5], ["U", "2c", 0, 0, 0.5], ["S", "4i", 0.2616, 0, 0.3026], ["S", "8j", 0.2303, 0.166, 0.6971]], "relaxed_in": "r²SCAN+rVV10", "starting_structure": "a calculated one from the Alexandria database"}, "values": {"magnetic_order": "antiferromagnetic", "kind_of_order_is_decided_in_this_method": false, "net_moment_μB_per_formula_unit": 0.0, "site_moments_μB": {"U": [1.9, -1.9]}, "with_spin_orbit": {"sizes_of_spin_moments_μB": {"U": 1.76}}, "without_it_on_the_same_k_points": {"sizes_of_spin_moments_μB": {"U": 1.9}}, "list_of_orders_from_another_structure_or_filling": [{"order": "spins opposed in 2/3 of the U–U pairs at 6.91 Å and none at 7.82 Å", "energy_meV_per_magnetic_atom": -58}, {"order": "the ground state's order (spins opposed in 2/3 of the U–U pairs at 6.91 Å and all at 7.82 Å)", "energy_meV_per_magnetic_atom": -58}, {"order": "spins opposed in none of the U–U pairs at 6.91 Å and all at 7.82 Å", "energy_meV_per_magnetic_atom": -0.1}, {"order": "parallel spins", "energy_meV_per_magnetic_atom": 0}]}, "ground_state": {"method": "r²SCAN+rVV10", "program": "dft", "energy_above_hull_meV_per_atom": 31}, "notes_on_the_results": {"notes": ["By their coarse meshes of k-points, the list's energies can be several meV off.", "The magnetic order is undecided, since the lowest states are too close to rank with confidence. One of them has a net moment of 2.0 μB per formula unit, and the values are for another. Spins are opposed in all of the U–U pairs at 6.91 Å and in half at 6.93 Å. The spins form alternating (1 1 −1) layers, 5.3 Å apart. With its spins parallel, the net moment is 2.00 μB per formula unit, which counts the spin outside the spheres too.", "This is the lowest state found from seven collinear starts. The list's distances and energies, per U, are from rougher runs with fewer k-points, on the structure to which parallel spins first relaxed. With the two compared states relaxed and with the full k-points, this state lies 0.8 meV per U below parallel spins. The order that is lowest in the list has no final run to set against this one, so the pattern of the opposed spins is in doubt. The gap depends on the order: in r²SCAN+rVV10 and on the same k-points, another state, with a net moment of 2.0 μB per formula unit, has a gap that is 0.17 eV narrower. The list leaves out further states, from −0.1 up.", "Parallel spins gain 63 meV per U by a distortion that changes the crystal's symmetry, to which an opposed order led, and the comparison allows for that. Much of that gain may come from another filling of the f orbitals, and not from the atoms' moves.", "In its magnetic order, a distortion strains the crystal by up to 0.3%, which is averaged out in the structure that is given.", "The list is from before parallel spins gained 63 meV per U, so its differences hold much of that gain, and aren't couplings of the spins."]}}